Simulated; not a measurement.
{"formula": "Zr2Co2Al", "space_group": "Cmmm", "property": "orbital make-up of the electronic states", "method": {"name": "r²SCAN, with Löwdin's projections of the states", "program": "our DFT code", "known_error": "In our tests on 61 crystals, our DFT code and VASP agreed within 0.05 eV on a centre and 1 point on a share nine times in ten, but another choice of orbitals often changes a share by 10 to 60% of itself, and typically moves a centre by 0.1 eV, or by 0.3 for an early metal's d and 0.7 for a metal's p."}, "notes": ["Our DFT code projects the states on free atoms' orbitals, made orthogonal by Löwdin's method, and our own script averages over energy, so counts and shares are approximate.", "A shell's centre is the mean energy of the middle 80% of its filled states, over all its element's atoms, and its marks are the means around their 10% and 90% points. Its count includes its share of the bonds, so a formally empty shell has one too.", "Energies are from the Fermi level, and states are counted down to −12 eV, or −17 for Zr 4d and Al 3p. A shell may have gaps between its marks, so its centre is a mean and needn't be a level. Weight in a distant band can pull a mark far out, and the centre too.", "Densities of states are of both spins, and are converged to about 5%, except beside narrow peaks and in dips. Those at the Fermi level are averaged over about 0.1 eV, so beside a steep edge they take in its tail.", "The rest of the states lies in shells that aren't named, such as most elements' outer s, or in no orbital, as between the atoms. Most metals' empty p shells aren't projected on, so their neighbours' counts and shares take in part of that weight.", "The remaining notes are on the crystal's structure and ground state.", "r²SCAN puts the magnetic metals Cr, Fe and Co too low in energy beside many of their compounds, so one that has been made can seem unstable, most of all where that element is among its competing phases.", "r²SCAN can give a metal moments that are too large, or that the real one lacks, and can choose the wrong order."], "caution": "The crystal's structure or ground state is in some doubt; see the notes after the results.", "values": {"filled_shells": {"Zr 4d": {"electrons_per_atom": 3.1, "centre_eV": -2.13, "lower_mark_eV": -4.2, "upper_mark_eV": -0.4}, "Co 3d": {"electrons_per_atom": 7.9, "centre_eV": -1.87, "lower_mark_eV": -3.2, "upper_mark_eV": -0.6}, "Al 3p": {"electrons_per_atom": 2.4, "centre_eV": -2.43, "lower_mark_eV": -5.2, "upper_mark_eV": -0.5}}, "states_at_the_fermi_level_per_eV_per_atom": 0.49, "mean_states_per_eV_per_atom_in_ranges_from_the_fermi_level": {"−1.5 to 0 eV": 1.29, "−0.3 to 0 eV": 0.9, "0 to 0.3 eV": 0.38, "0 to 1.5 eV": 0.6}, "shares_at_the_fermi_level_percent": {"Zr 4d": 43, "Co 3d": 33, "Al 3p": 11, "the rest": 13}, "states_at_the_fermi_level_per_eV_per_atom_of_its_element": {"Zr 4d": 0.52, "Co 3d": 0.4, "Al 3p": 0.26}}, "structure": {"cell": {"a": 4.01, "b": 13.008, "c": 3.183}, "sites": [["Zr", "4i", 0, 0.1422, 0], ["Co", "4j", 0, 0.3143, 0.5], ["Al", "2c", 0.5, 0, 0.5]], "relaxed_in": "r²SCAN", "starting_structure": "a guess, made by putting other elements into a structure that a learned potential had relaxed, and scaling its cell"}, "ground_state": {"method": "r²SCAN", "program": "our DFT code", "energy_above_hull_meV_per_atom": 124, "magnetic_order": "antiferromagnetic"}, "notes_on_the_results": {"notes": ["Within 1.5 eV of the Fermi level the density of states, per eV and atom and averaged over about 0.1 eV, is highest (1.66) at −1.45 eV. Within 1.5 eV of the Fermi level it is lowest (0.38) at +0.25 eV.", "The remaining notes are on the crystal's structure and ground state.", "Started from a learned potential's guess instead, DFT relaxes the crystal into another form, with space group Cmmm and 16.61 Å³ per atom, which is 21 meV per atom lower.", "Another structure of this formula, one from OQMD in space group Immm, lies 57 meV per atom below the crystal."]}, "run_times": {"this_property": ["Our DFT code, r²SCAN single point with density of states (10 atoms, 297 k-points, 1,680-point k-mesh for the density of states, spin-polarised): 21 s on 16 vCPUs (AMD EPYC)."]}}